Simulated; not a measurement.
{"formula": "Ca3Fe2O5Br2", "space_group": "I4/mmm", "property": "band gap", "method": {"name": "HSE06, without phonons or spin–orbit coupling", "program": "dft", "known_error": "In our tests on 44 magnetic insulators of 3d metals, HSE06 missed the measured gap, mostly an edge of absorption, by 0.7 eV on average, and was usually too wide."}, "notes": ["Whether the gap is direct is judged in the zone of the magnetic cell, which is twice as large as the crystal's primitive cell and folds its bands.", "Excitations within a partly filled d shell can absorb light far below this gap.", "The remaining notes are on the crystal's structure and ground state.", "r²SCAN+U+rVV10 can choose the wrong magnetic order, or give one to a crystal that really has none."], "values": {"band_gap_eV": 3.69, "gap_type": "indirect", "least_direct_gap_eV": 3.72, "sizes_of_the_largest_moments_within_atomic_spheres_μB": {"Fe": 3.81}}, "structure": {"cell": {"a": 3.867, "c": 24.987}, "sites": [["Ca", "2a", 0, 0, 0], ["Ca", "4e", 0, 0, 0.1412], ["Fe", "4e", 0, 0, 0.4248], ["O", "2b", 0, 0, 0.5], ["O", "8g", 0, 0.5, 0.0849], ["Br", "4e", 0, 0, 0.3037]], "relaxed_in": "r²SCAN+U+rVV10 (U = 2.5 eV on Fe)", "starting_structure": "a calculated one from the Materials Project"}, "ground_state": {"method": "r²SCAN+U+rVV10", "program": "dft", "energy_above_hull_meV_per_atom": 8, "band_gap_eV": 2.66, "magnetic_order": "antiferromagnetic"}, "run_times": {"this_property": ["HSE06 single point with band energies (24 atoms, 36 k-points, bands at 8 k-points, spin-polarised): 90 s on 16 vCPUs (AMD EPYC)."]}}